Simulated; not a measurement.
{"formula": "HfPt5", "space_group": "Cmmm", "property": "plasma frequency and Fermi velocity", "method": {"name": "r²SCAN", "program": "The DFT code and BoltzTraP2 26.3.1", "known_error": "In our tests on 28 metals, its plasma frequencies missed the measured ones by 13% in the median and were mostly too high, most of all in the magnets Fe and FeSn, at 1.7 and 2.6 times the measured."}, "notes": ["BoltzTraP2 interpolated the bands from 2346 irreducible k-points. The sums over the Fermi surface are at 300 K, without spin–orbit coupling. The plasma frequency is Drude's, unscreened. All electrons are taken to have one mean free path λ, which isn't calculated. Correlations that make electrons heavier are left out."], "values": {"plasma_frequency_eV": 4.65, "rms_fermi_velocity_1e5_m_per_s": 4.57, "resistivity_times_mean_free_path_1e-16_ohm_m2": 11.4, "lowest_plasma_frequency_eV": 3.95, "highest_plasma_frequency_eV": 5.09, "resistivity_times_mean_free_path_along_best_axis_1e-16_ohm_m2": 9.48, "resistivity_times_mean_free_path_along_worst_axis_1e-16_ohm_m2": 15.1}, "structure": {"cell": {"a": 3.951, "b": 12.014, "c": 4.013}, "sites": [["Hf", "2a", 0, 0, 0], ["Pt", "2c", 0.5, 0, 0.5], ["Pt", "4i", 0, 0.3388, 0], ["Pt", "4j", 0, 0.1675, 0.5]], "relaxed_in": "r²SCAN", "starting_structure": "a calculated one from the Alexandria database"}, "ground_state": {"method": "r²SCAN", "program": "dft", "energy_above_hull_meV_per_atom": 12, "magnetic_order": "none"}, "notes_on_the_results": {"notes": ["The plasma frequency is 5.09 eV along a, 4.83 along c and 3.95 along b, with a root mean square of 4.65. On their own k-mesh, these sums have 0.63 states per eV and atom at the Fermi level.", "The resistivity times λ is 9.48 × 10⁻¹⁶ Ω m² along a, 10.8 along c and 15.1 along b, with a harmonic mean of 11.4."]}, "run_times": {"this_property": ["r²SCAN single point with band energies, 4 runs (6 atoms, 480 k-points): from 19 s (bands at 136 k-points) to 27 s (bands at 320 k-points) on 4 vCPUs (AMD EPYC), summing to 99 s.", "r²SCAN single point with band energies, 4 runs (6 atoms, 480 k-points): from 9 s (bands at 342 k-points) to 16 s (bands at 1,173 k-points) on 16 vCPUs (AMD EPYC), summing to 54 s.", "BoltzTraP2, band interpolation and Boltzmann transport, 4 runs (6 atoms, 6 bands): from 7 s (136 irreducible k-points) to 39 s (2,346 irreducible k-points) on 4 vCPUs (AMD EPYC), summing to 65 s.", "Together these used 25 vCPU-minutes."]}}